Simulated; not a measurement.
{"formula": "La6S5", "space_group": "C2/m", "property": "Bader charges", "method": {"name": "r²SCAN+rVV10, with Bader's analysis of the density", "program": "our DFT code", "known_error": "In our tests on over 100 crystals, our DFT code's and VASP's mean charges of an element differed by 0.01 e in the median, and by about 0.3 e at most, in perchlorates, where our DFT code's match a calculation with all the electrons."}, "notes": ["A Bader charge is not an oxidation state: in a salt it's usually smaller, and in an alloy it also counts how the atoms share the space.", "Our own script averages the atoms' charges, and gives any maximum of the density on a bond between two like atoms of a non-metal or metalloid to those atoms.", "Electrons between the atoms, as in an electride, count as an atom's unless the density has a maximum there."], "values": {"mean_charges_e": {"La": 1.38, "S": -1.61}, "mean_basin_volumes_Å3": {"La": 26.2, "S": 27.9}, "electrons_outside_the_atoms_per_formula_unit": 0.23}, "structure": {"cell": {"a": 7.189, "b": 12.401, "c": 7.156, "beta": 109.48}, "sites": [["La", "4i", 0.2483, 0, 0.7561], ["La", "8j", 0.2473, 0.1691, 0.2466], ["S", "2a", 0, 0, 0], ["S", "4g", 0, 0.3329, 0], ["S", "4h", 0, 0.1659, 0.5]], "relaxed_in": "r²SCAN+rVV10", "starting_structure": "a calculated one from the Alexandria database"}, "ground_state": {"method": "r²SCAN+rVV10", "program": "our DFT code", "energy_above_hull_meV_per_atom": 40, "magnetic_order": "none"}, "notes_on_the_results": {"notes": ["The density has maxima away from the nuclei, whose 0.23 electrons per formula unit belong to no atom."]}, "run_times": {"this_property": ["Our DFT code, r²SCAN+rVV10 single point with Bader charges (11 atoms, 288 k-points): 18 s on 16 vCPUs (AMD EPYC)."]}}